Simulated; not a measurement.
{"formula": "CuSiO3", "space_group": "R-3", "property": "shifts of the vibrations at Γ with pressure", "method": {"name": "harmonic modes at Γ, from force constants by displacements in r²SCAN, in cells with 2% less and more volume, with the shape and atoms relaxed, in the same magnetic order", "program": "The DFT code, with our own scripts for the modes and their slopes", "known_error": "We haven't tested a magnet's slopes against measurement, but in 14 insulators without moments, half of 62 measured slopes, all under 10 cm⁻¹ per GPa, were met within 0.4."}, "notes": ["A Grüneisen parameter is −d ln ν/d ln V, and a slope is that times the frequency over the bulk modulus, both at zero pressure and 0 K.", "In our tests, two codes' Grüneisen parameters differed by up to 0.15 for lines above 170 cm⁻¹, and mostly by up to 0.4 for those from 90 to 150, and none under 90 was compared. For a line near 90 cm⁻¹ that pressure softens fast, they were −5.9 and −4.4.", "Polar modes are taken at their transverse frequencies.", "The remaining notes are on the crystal's structure and ground state.", "r²SCAN can choose the wrong magnetic order, or give one to a crystal that really has none."], "caution": "The crystal's structure or ground state is in some doubt; see the notes after the results.", "structure": {"cell": {"a": 14.459, "c": 7.736}, "sites": [["Cu", "18f", 0.0102, 0.4089, 0.4448], ["Si", "18f", 0.0423, 0.825, 0.5372], ["O", "18f", 0.0166, 0.7173, 0.4304], ["O", "18f", 0.0573, 0.5543, 0.375], ["O", "18f", 0.0707, 0.1817, 0.4155]], "relaxed_in": "r²SCAN", "starting_structure": "a measured one from the Crystallography Open Database"}, "values": {"highest_mode_slope_cm-1_per_GPa": 4.5, "highest_mode_gruneisen_parameter": 0.38, "least_gruneisen_parameter_of_modes_from_50_cm-1": -2.9, "modes": [{"frequency_cm-1": 87, "symmetry": "Ag", "allowed_in": "Raman", "gruneisen_parameter": -2.9, "slope_cm-1_per_GPa": -2.8, "kinetic_energy_and_motion": "O 48%, Cu 32%, Si 20%"}, {"frequency_cm-1": 91, "symmetry": "Au", "allowed_in": "infrared", "gruneisen_parameter": -1.5, "slope_cm-1_per_GPa": -1.5, "kinetic_energy_and_motion": "Cu 66%, O 28%"}, {"frequency_cm-1": 95, "symmetry": "Eg", "allowed_in": "Raman", "gruneisen_parameter": -2.5, "slope_cm-1_per_GPa": -2.6, "kinetic_energy_and_motion": "O 57%, Cu 26%, Si 18%; bends Si₆O₁₈ groups"}, {"frequency_cm-1": 118, "symmetry": "Eu", "allowed_in": "infrared", "gruneisen_parameter": -0.9, "slope_cm-1_per_GPa": -1.2, "kinetic_energy_and_motion": "Cu 67%, O 29%"}, {"frequency_cm-1": 122, "symmetry": "Ag", "allowed_in": "Raman", "gruneisen_parameter": -1.3, "slope_cm-1_per_GPa": -1.8, "kinetic_energy_and_motion": "Cu 88%"}, {"frequency_cm-1": 139, "symmetry": "Eg", "allowed_in": "Raman", "gruneisen_parameter": -0.9, "slope_cm-1_per_GPa": -1.4, "kinetic_energy_and_motion": "Cu 82%"}, {"frequency_cm-1": 145, "symmetry": "Au", "allowed_in": "infrared", "gruneisen_parameter": -0.4, "slope_cm-1_per_GPa": -0.7, "kinetic_energy_and_motion": "O 61%, Cu 35%; bends Si₆O₁₈ groups"}, {"frequency_cm-1": 177, "symmetry": "Eu", "allowed_in": "infrared", "gruneisen_parameter": -0.61, "slope_cm-1_per_GPa": -1.2, "kinetic_energy_and_motion": "Cu 54%, O 31%"}, {"frequency_cm-1": 178, "symmetry": "Au", "allowed_in": "infrared", "gruneisen_parameter": -0.44, "slope_cm-1_per_GPa": -0.9, "kinetic_energy_and_motion": "O 49%, Cu 43%; bends Si₆O₁₈ groups"}, {"frequency_cm-1": 182, "symmetry": "Ag", "allowed_in": "Raman", "gruneisen_parameter": -0.31, "slope_cm-1_per_GPa": -0.6, "kinetic_energy_and_motion": "O 54%, Cu 30%, Si 16%"}, {"frequency_cm-1": 193, "symmetry": "Eg", "allowed_in": "Raman", "gruneisen_parameter": -0.33, "slope_cm-1_per_GPa": -0.7, "kinetic_energy_and_motion": "O 57%, Cu 36%"}, {"frequency_cm-1": 208, "symmetry": "Eg", "allowed_in": "Raman", "gruneisen_parameter": -0.16, "slope_cm-1_per_GPa": -0.4, "kinetic_energy_and_motion": "O 50%, Cu 38%"}, {"frequency_cm-1": 211, "symmetry": "Ag", "allowed_in": "Raman", "gruneisen_parameter": 0.47, "slope_cm-1_per_GPa": 1.1, "kinetic_energy_and_motion": "Cu 47%, O 42%"}, {"frequency_cm-1": 214, "symmetry": "Eu", "allowed_in": "infrared", "gruneisen_parameter": 0.3, "slope_cm-1_per_GPa": 0.7, "kinetic_energy_and_motion": "Cu 46%, O 36%, Si 19%"}, {"frequency_cm-1": 220, "symmetry": "Eg", "allowed_in": "Raman", "gruneisen_parameter": 0.25, "slope_cm-1_per_GPa": 0.6, "kinetic_energy_and_motion": "O 66%, Cu 21%; bends Si₆O₁₈ groups"}, {"frequency_cm-1": 241, "symmetry": "Ag", "allowed_in": "Raman", "gruneisen_parameter": -0.26, "slope_cm-1_per_GPa": -0.7, "kinetic_energy_and_motion": "O 65%, Cu 21%; bends Si₆O₁₈ groups"}, {"frequency_cm-1": 242, "symmetry": "Au", "allowed_in": "infrared", "gruneisen_parameter": -0.27, "slope_cm-1_per_GPa": -0.7, "kinetic_energy_and_motion": "O 58%, Cu 28%; bends Si₆O₁₈ groups"}, {"frequency_cm-1": 249, "symmetry": "Eu", "allowed_in": "infrared", "gruneisen_parameter": -0.21, "slope_cm-1_per_GPa": -0.6, "kinetic_energy_and_motion": "O 81%; bends Si₆O₁₈ groups"}, {"frequency_cm-1": 253, "symmetry": "Au", "allowed_in": "infrared", "gruneisen_parameter": -0.06, "slope_cm-1_per_GPa": -0.2, "kinetic_energy_and_motion": "O 76%, Cu 22%; bends Si₆O₁₈ groups"}, {"frequency_cm-1": 288, "symmetry": "Eu", "allowed_in": "infrared", "gruneisen_parameter": 0.39, "slope_cm-1_per_GPa": 1.3, "kinetic_energy_and_motion": "O 63%, Cu 24%; bends Si₆O₁₈ groups"}, {"frequency_cm-1": 296, "symmetry": "Eg", "allowed_in": "Raman", "gruneisen_parameter": 0.51, "slope_cm-1_per_GPa": 1.7, "kinetic_energy_and_motion": "O 49%, Cu 43%; bends Si₆O₁₈ groups"}, {"frequency_cm-1": 304, "symmetry": "Ag", "allowed_in": "Raman", "gruneisen_parameter": 0.93, "slope_cm-1_per_GPa": 3.2, "kinetic_energy_and_motion": "Cu 41%, O 29%, Si 29%"}, {"frequency_cm-1": 329, "symmetry": "Eg", "allowed_in": "Raman", "gruneisen_parameter": 0.76, "slope_cm-1_per_GPa": 2.8, "kinetic_energy_and_motion": "O 57%, Cu 24%, Si 20%; bends Si₆O₁₈ groups"}, {"frequency_cm-1": 338, "symmetry": "Au", "allowed_in": "infrared", "gruneisen_parameter": 0.23, "slope_cm-1_per_GPa": 0.9, "kinetic_energy_and_motion": "O 56%, Si 25%, Cu 19%; bends Si₆O₁₈ groups"}, {"frequency_cm-1": 364, "symmetry": "Ag", "allowed_in": "Raman", "gruneisen_parameter": 0.0, "slope_cm-1_per_GPa": 0.0, "kinetic_energy_and_motion": "O 77%, Si 18%; bends Si₆O₁₈ groups"}, {"frequency_cm-1": 390, "symmetry": "Eu", "allowed_in": "infrared", "gruneisen_parameter": 1.04, "slope_cm-1_per_GPa": 4.6, "kinetic_energy_and_motion": "O 59%, Cu 27%; bends Si₆O₁₈ groups"}, {"frequency_cm-1": 408, "symmetry": "Au", "allowed_in": "infrared", "gruneisen_parameter": 0.78, "slope_cm-1_per_GPa": 3.6, "kinetic_energy_and_motion": "O 61%, Si 28%; bends Si₆O₁₈ groups"}, {"frequency_cm-1": 410, "symmetry": "Eu", "allowed_in": "infrared", "gruneisen_parameter": 0.29, "slope_cm-1_per_GPa": 1.3, "kinetic_energy_and_motion": "O 68%, Si 29%; bends Si₆O₁₈ groups"}, {"frequency_cm-1": 412, "symmetry": "Ag", "allowed_in": "Raman", "gruneisen_parameter": 0.79, "slope_cm-1_per_GPa": 3.7, "kinetic_energy_and_motion": "O 91%; bends Si₆O₁₈ groups"}, {"frequency_cm-1": 428, "symmetry": "Ag", "allowed_in": "Raman", "gruneisen_parameter": 1.24, "slope_cm-1_per_GPa": 6.0, "kinetic_energy_and_motion": "O 67%, Si 19%; bends Si₆O₁₈ groups"}, {"frequency_cm-1": 450, "symmetry": "Eu", "allowed_in": "infrared", "gruneisen_parameter": 0.54, "slope_cm-1_per_GPa": 2.8, "kinetic_energy_and_motion": "O 65%, Si 30%; bends Si₆O₁₈ groups"}, {"frequency_cm-1": 458, "symmetry": "Eg", "allowed_in": "Raman", "gruneisen_parameter": 0.87, "slope_cm-1_per_GPa": 4.5, "kinetic_energy_and_motion": "O 63%, Si 24%; bends Si₆O₁₈ groups"}, {"frequency_cm-1": 462, "symmetry": "Eg", "allowed_in": "Raman", "gruneisen_parameter": 0.79, "slope_cm-1_per_GPa": 4.1, "kinetic_energy_and_motion": "O 60%, Si 33%; bends Si₆O₁₈ groups"}, {"frequency_cm-1": 480, "symmetry": "Au", "allowed_in": "infrared", "gruneisen_parameter": 1.48, "slope_cm-1_per_GPa": 8.0, "kinetic_energy_and_motion": "O 64%, Si 19%, Cu 18%; bends Si₆O₁₈ groups"}, {"frequency_cm-1": 494, "symmetry": "Ag", "allowed_in": "Raman", "gruneisen_parameter": 0.75, "slope_cm-1_per_GPa": 4.2, "kinetic_energy_and_motion": "O 57%, Si 29%; bends Si₆O₁₈ groups"}, {"frequency_cm-1": 541, "symmetry": "Eg", "allowed_in": "Raman", "gruneisen_parameter": 0.8, "slope_cm-1_per_GPa": 4.9, "kinetic_energy_and_motion": "O 88%; bends Si₆O₁₈ groups"}, {"frequency_cm-1": 548, "symmetry": "Eu", "allowed_in": "infrared", "gruneisen_parameter": 1.12, "slope_cm-1_per_GPa": 6.9, "kinetic_energy_and_motion": "O 80%; bends Si₆O₁₈ groups"}, {"frequency_cm-1": 555, "symmetry": "Au", "allowed_in": "infrared", "gruneisen_parameter": 0.69, "slope_cm-1_per_GPa": 4.3, "kinetic_energy_and_motion": "O 76%, Si 21%; bends Si₆O₁₈ groups"}, {"frequency_cm-1": 586, "symmetry": "Eu", "allowed_in": "infrared", "gruneisen_parameter": 0.88, "slope_cm-1_per_GPa": 5.8, "kinetic_energy_and_motion": "O 90%; bends Si₆O₁₈ groups"}, {"frequency_cm-1": 594, "symmetry": "Ag", "allowed_in": "Raman", "gruneisen_parameter": 0.97, "slope_cm-1_per_GPa": 6.5, "kinetic_energy_and_motion": "O 90%; bends Si₆O₁₈ groups"}, {"frequency_cm-1": 594, "symmetry": "Eg", "allowed_in": "Raman", "gruneisen_parameter": 0.74, "slope_cm-1_per_GPa": 5.0, "kinetic_energy_and_motion": "O 79%; bends Si₆O₁₈ groups"}, {"frequency_cm-1": 611, "symmetry": "Au", "allowed_in": "infrared", "gruneisen_parameter": 0.65, "slope_cm-1_per_GPa": 4.5, "kinetic_energy_and_motion": "O 82%; bends Si₆O₁₈ groups"}, {"frequency_cm-1": 676, "symmetry": "Ag", "allowed_in": "Raman", "gruneisen_parameter": 0.73, "slope_cm-1_per_GPa": 5.6, "kinetic_energy_and_motion": "O 67%, Si 33%; stretches Si–O symmetrically"}, {"frequency_cm-1": 701, "symmetry": "Eu", "allowed_in": "infrared", "gruneisen_parameter": 0.79, "slope_cm-1_per_GPa": 6.2, "kinetic_energy_and_motion": "O 63%, Si 35%; stretches Si–O symmetrically"}, {"frequency_cm-1": 775, "symmetry": "Eg", "allowed_in": "Raman", "gruneisen_parameter": 0.81, "slope_cm-1_per_GPa": 7.1, "kinetic_energy_and_motion": "Si 51%, O 48%; stretches Si–O"}, {"frequency_cm-1": 816, "symmetry": "Au", "allowed_in": "infrared", "gruneisen_parameter": 0.87, "slope_cm-1_per_GPa": 8.0, "kinetic_energy_and_motion": "Si 70%, O 30%; stretches Si–O"}, {"frequency_cm-1": 861, "symmetry": "Au", "allowed_in": "infrared", "gruneisen_parameter": 0.89, "slope_cm-1_per_GPa": 8.7, "kinetic_energy_and_motion": "O 84%, Si 16%; stretches Si–O symmetrically"}, {"frequency_cm-1": 894, "symmetry": "Eg", "allowed_in": "Raman", "gruneisen_parameter": 0.78, "slope_cm-1_per_GPa": 7.9, "kinetic_energy_and_motion": "O 70%, Si 30%; stretches Si–O"}, {"frequency_cm-1": 902, "symmetry": "Eu", "allowed_in": "infrared", "gruneisen_parameter": 0.9, "slope_cm-1_per_GPa": 9.2, "kinetic_energy_and_motion": "O 62%, Si 38%; stretches Si–O antisymmetrically"}, {"frequency_cm-1": 911, "symmetry": "Ag", "allowed_in": "Raman", "gruneisen_parameter": 0.89, "slope_cm-1_per_GPa": 9.2, "kinetic_energy_and_motion": "O 63%, Si 37%; stretches Si–O antisymmetrically"}, {"frequency_cm-1": 931, "symmetry": "Au", "allowed_in": "infrared", "gruneisen_parameter": 0.92, "slope_cm-1_per_GPa": 9.7, "kinetic_energy_and_motion": "O 58%, Si 42%; stretches Si–O antisymmetrically"}, {"frequency_cm-1": 932, "symmetry": "Eu", "allowed_in": "infrared", "gruneisen_parameter": 0.91, "slope_cm-1_per_GPa": 9.6, "kinetic_energy_and_motion": "O 65%, Si 35%; stretches Si–O"}, {"frequency_cm-1": 980, "symmetry": "Eg", "allowed_in": "Raman", "gruneisen_parameter": 1.01, "slope_cm-1_per_GPa": 11.2, "kinetic_energy_and_motion": "O 66%, Si 34%; stretches Si–O antisymmetrically"}, {"frequency_cm-1": 995, "symmetry": "Ag", "allowed_in": "Raman", "gruneisen_parameter": 0.62, "slope_cm-1_per_GPa": 7.0, "kinetic_energy_and_motion": "O 74%, Si 26%; stretches Si–O antisymmetrically"}, {"frequency_cm-1": 1006, "symmetry": "Ag", "allowed_in": "Raman", "gruneisen_parameter": 0.84, "slope_cm-1_per_GPa": 9.6, "kinetic_energy_and_motion": "O 67%, Si 33%; stretches Si–O"}, {"frequency_cm-1": 1039, "symmetry": "Eu", "allowed_in": "infrared", "gruneisen_parameter": 0.48, "slope_cm-1_per_GPa": 5.7, "kinetic_energy_and_motion": "O 75%, Si 25%; stretches Si–O antisymmetrically"}, {"frequency_cm-1": 1053, "symmetry": "Au", "allowed_in": "infrared", "gruneisen_parameter": 0.35, "slope_cm-1_per_GPa": 4.2, "kinetic_energy_and_motion": "O 82%, Si 18%; stretches Si–O"}, {"frequency_cm-1": 1055, "symmetry": "Eg", "allowed_in": "Raman", "gruneisen_parameter": 0.38, "slope_cm-1_per_GPa": 4.5, "kinetic_energy_and_motion": "O 79%, Si 21%; stretches Si–O"}], "bulk_modulus_GPa": 88, "percent_change_of_axes_for_1_percent_of_volume": {"a": 0.29, "c": 0.42}}, "ground_state": {"method": "r²SCAN", "program": "dft", "energy_above_hull_meV_per_atom": 50, "magnetic_order": "antiferromagnetic"}, "notes_on_the_results": {"notes": ["A separate calculation of its harmonic spectrum, by frozen waves, found no imaginary mode at its own wavevectors.", "The remaining notes are on the crystal's structure and ground state.", "Without a U, the gap in r²SCAN of a compound with moments on an open d shell can be several times too narrow."]}, "run_times": {"this_property": ["r²SCAN relaxation in a fixed cell, 7 runs (60 atoms, 54 k-points, spin-polarised): from 54 s (2 steps) to 1.8 min (5 steps) on 16 vCPUs (AMD EPYC), summing to 9.0 min.", "r²SCAN finite-difference Γ-point phonons with their ground state, 3 runs (60 atoms, 3×3×3 k-mesh, spin-polarised): 3.5 to 3.7 h each on 16 vCPUs (AMD EPYC), summing to 11 h.", "Together these used 176 vCPU-hours."]}}